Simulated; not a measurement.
{"formula": "Sr2InGa4Al3", "space_group": "P-4m2", "property": "optical response and colour of a metal", "method": {"name": "r²SCAN", "program": "dft", "known_error": "In our tests on 21 metals, its reflectance near 633 nm missed the measured one by 4 percentage points in the median, but by 19 to 28 in copper, TiN and AuAl₂, and in an earlier test by 38 in VN."}, "notes": ["The spectrum is that of independent particles, without local fields or spin–orbit coupling. The free electrons' damping isn't calculated, but taken as 0.1 eV. The transitions between bands are smeared by 0.1 eV, and their lifetimes, which would smooth peaks and dips, are left out.", "A reflectance is a flat surface's at normal incidence, and the colour is that of its mirror reflection in daylight. They and ε are means over polarisations. The film is free-standing and has that mean ε, and the sunlight is AM1.5G. The sphere is far smaller than the wavelength, and a value for a range is a mean over photon energy.", "The lowest plasmon is taken as the first energy at which ε₁ rises through zero with an ε₂ under 2, or under 5 if that zero is sharp. The strongest peak of energy loss can lie far higher. Over 8 eV ε₁ often grazes zero, so the plasmon can be many eV wide, and another zero could have counted. Its energy hasn't been tested against measurement."], "values": {"unscreened_plasma_energy_of_free_electrons_eV": 4.62, "least_unscreened_plasma_energy_over_polarisations_eV": 2.43, "polarisation_of_plasmon_and_onset": "across c", "lowest_plasmon_eV": 12.61, "interband_onset_eV": null, "reflectance_percent": {"450 nm": 64, "550 nm": 58, "633 nm": 59, "650 nm": 58}, "permittivity_at_633_nm": {"ε1": 4.3, "ε2": 32}, "interband_ε2": {"0.5 eV": 29, "0.75 eV": 25, "1 eV": 14, "1.25 eV": 14, "1.5 eV": 24, "2 eV": 31, "3 eV": 22, "5 eV": 4.3}, "colour_CIELAB": {"L*": 81, "a*": 2, "b*": -4, "C*": 4}, "sunlight_absorbed_by_an_opaque_piece_percent": 39, "daylight_through_a_10_nm_film_percent": 15, "width_of_hyperbolic_range_eV": 0.42, "absorption_of_a_small_sphere_in_water_um2_per_um3": {"400 to 700 nm": 9.4, "700 to 1350 nm": 4.8}, "mean_interband_ε2_from_800_to_2500_nm": 20}, "structure": {"cell": {"a": 4.499, "c": 10.946}, "sites": [["Sr", "2g", 0, 0.5, 0.2598], ["In", "1a", 0, 0, 0], ["Ga", "1c", 0.5, 0.5, 0.5], ["Ga", "1d", 0, 0, 0.5], ["Ga", "2g", 0, 0.5, 0.857], ["Al", "1b", 0.5, 0.5, 0], ["Al", "2g", 0, 0.5, 0.6252]], "relaxed_in": "r²SCAN", "starting_structure": "a calculated one from the Alexandria database"}, "ground_state": {"method": "r²SCAN", "program": "dft", "energy_above_hull_meV_per_atom": 35, "magnetic_order": "none"}, "notes_on_the_results": {"notes": ["The free electrons' plasma energy is 4.62 eV (5.4 across c and 2.4 along c). The plasmon is given for light polarised across c, where the crystal conducts best. That polarisation's ε₁ first rises through zero at 1.34 eV, but with an ε₂ of 15 that is too damped to count as a plasmon. The lowest zero that is sharp, or has little loss, is the plasmon at 12.61 eV.", "Up to 8 eV, the mean ε₂ of the transitions between bands has a local peak of 32 at 1.9 eV. For light polarised across c, the ε₂ of the transitions between bands is already over 1 at 0.3 eV, the lowest energy that is looked at, so no onset is given. A clear window, in which it stays under 1 just above the plasmon, is looked for only where the plasmon lies under 5 eV.", "Between 0.5 and 5 eV, a small sphere of it in water absorbs with its most prominent peak at 1.29 eV, where its cross-section for each volume is 6.6 μm² per μm³ and ε is −2.8 + 15i for the polarisation that absorbs most. By 5 eV that cross-section has risen further, to 87. The sphere's plasmon needs ε₁ near −3.5 and a small ε₂.", "From 0.65 eV to 1.07 eV the crystal is hyperbolic: ε₁ is negative for one polarisation and positive for another, and in both larger in size than ε₂. The loss matters least at 0.88 eV, where ε is −38 + 25i across c and 22 + 10i along c. Its lower end is set by the positive ε₁, and just beyond it ε is 12 + 13i along c. Its upper end is set by the negative ε₁, and just beyond it ε is −17 + 17i across c."]}, "run_times": {"this_property": ["r²SCAN single point with independent-particle optics (10 atoms, 256 k-points, 128-point k-mesh for the optics, 121 bands, k·p interpolation between the k-points): 1.8 min on 4 vCPUs (AMD EPYC)."]}}